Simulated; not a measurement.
{"formula": "Cs2W3O9(TeO3)", "space_group": "P6_3", "property": "the electronic and static permittivities, Born charges and optical vibrations at Γ", "method": {"name": "the dielectric response, starting from the crystal as relaxed in PBE+U (U = 6.2 eV on W)", "program": "our DFT code", "run_in": "PBE+U", "as_run": ["Our DFT code calculated the response to a field and the vibrations at Γ by perturbation theory in PBE+U, for the relaxed crystal."], "by_quantity": ["birefringence: PBE+U, of the electrons alone, at long wavelengths; in size", "refractive index: PBE+U, of the electrons alone, at long wavelengths"], "in_general": "Perturbation theory gives the electronic permittivity and, except in most magnets, the Born charges. Where it can't take the ground state's functional, another stands in. Harmonic vibrations give the ions' part. Against measurements, r²SCAN's electronic permittivity was typically 5% off (HSE06's 2%), at worst 31% high or 66% low, and the top frequency 3%. Across 120 crystals, r²SCAN's static permittivity was typically 4% off below 20, and 21% above. Our DFT code gives the electrons' response and force constants. A repeat uses VASP. Our own scripts take slopes where runs give only forces or Berry phases, impose symmetry and sum rules, find the modes, and apply Gonze and Lee's formulas."}, "notes": ["Our DFT code calculated the response to a field and the vibrations at Γ by perturbation theory in PBE+U, for the relaxed crystal."], "structure": {"cell": {"a": 7.392, "c": 12.997}, "sites": [["Cs", "2b", "1/3", "2/3", 0], ["Cs", "2b", "1/3", "2/3", 0.3677], ["W", "6c", 0.1541, 0.3375, 0.6715], ["Te", "2a", 0, 0, 0.441], ["O", "6c", 0.0904, 0.5473, 0.637], ["O", "6c", 0.1218, 0.2468, 0.177], ["O", "6c", 0.1305, 0.8657, 0.5088], ["O", "6c", 0.1905, 0.3823, 0.8045]], "relaxed_in": "PBE+U (U = 6.2 eV on W)", "starting_structure": "a measured one from the Crystallography Open Database"}, "values": {"electronic_permittivity": 4.18, "static_permittivity": 36.2, "refractive_index": 2.044, "birefringence": 0.177, "lowest_optical_vibration_at_Γ_in_cm⁻¹": 21, "highest_vibration_at_Γ_without_the_longitudinal_shift_in_cm⁻¹": 932, "highest_vibration_at_Γ_with_the_longitudinal_shift_in_cm⁻¹": 932}, "notes_on_the_results": {"notes": ["Electronic permittivity ε∞, with the ions held: 4.41 in the plane of a and b and 3.70 along c, with a mean of 4.18. Well below the gap and above the vibrations, the mean gives a refractive index of 2.044, and the birefringence is 0.177, with the lower index for a field along c.", "Born charges in e, as means over directions, with their range over an element's sites: Cs +1.43 to +1.49, W +7.66, Te +3.37, O −3.03 to −1.83.", "Static permittivity, with the ions free and the cell held: 48.7 in the plane of a and b and 11.1 along c, with a mean of 36.2. Of the 32.0 that the ions add to the mean, 11.5 comes from the vibration at 79 cm⁻¹ (kinetic energy 44% W, 34% Te and 18% O), 5.57 from that at 160 cm⁻¹ (66% O, 23% W and 11% Te) and 5.00 from that at 126 cm⁻¹ (64% W and 30% O). The lowest vibration that adds 0.1 or more is at 39 cm⁻¹ (83% Cs and 12% W), and adds 1.25. The polar vibrations' mean frequency, weighted by what each adds and taken over inverse squares, is 88 cm⁻¹.", "Optical vibrations at Γ, without the longitudinal shift, run from 21 to 932 cm⁻¹, and number 105. The lowest one's kinetic energy is 44% Cs, 36% W and 13% O, and the highest one's 99% O. With the field that a long polar wave brings, the highest frequency in any direction is 932 cm⁻¹."]}, "run_times": {"this_calculation": ["Our DFT code, PBE+U DFPT Γ-point phonons, permittivity and Born charges with their ground state (36 atoms, 18 k-points, 144-point k-mesh for the field's response in a reduced basis): 24 min on 16 vCPUs (Intel Xeon)."]}}